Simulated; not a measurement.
{"formula": "Hg3S2F2", "space_group": "I2_13", "property": "dielectric response", "method": {"name": "r²SCAN perturbation theory, at 0 K", "program": "dft", "known_error": "In our tests against measurements, in r²SCAN, electronic permittivities of main-group and closed-shell compounds were typically 4% too high (65 crystals), and static ones from 20 to 40 were 16% off (20, mostly measured at room temperature)."}, "notes": ["The indices and the reflectance, at normal incidence, hold well below the gap and above the vibrations, and the polarisability is by Clausius and Mossotti's relation.", "Tensors have x along a and y in the plane of a and b, and a Born tensor is that of the atom at its site's listed position, with a row for each direction of the field.", "The listed frequencies are harmonic, at Γ and transverse, with each degenerate set given once. Stability away from Γ wasn't calculated.", "The static permittivity is for a cell that keeps its shape, so it leaves out any part from a piezoelectric strain.", "The values leave out spin–orbit coupling.", "The remaining notes are on the crystal's structure and ground state.", "The gap in r²SCAN is typically 20 to 30% too narrow, by our tests."], "structure": {"cell": {"a": 8.183}, "sites": [["Hg", "12b", 0.3278, 0, 0.25], ["S", "8a", 0.2887, 0.2887, 0.2887], ["F", "8a", 0.033, 0.033, 0.033]], "relaxed_in": "r²SCAN", "starting_structure": "a measured one from the Crystallography Open Database"}, "values": {"static_permittivity": 22.9, "electronic_permittivity": 5.25, "ionic_permittivity": 17.7, "refractive_index": 2.29, "principal_refractive_indices": [2.292, 2.292, 2.292], "birefringence": 0.0, "reflectance_below_the_gap": 0.154, "electronic_polarisability_Å3_per_formula_unit": 19.2, "static_permittivity_tensor": [[22.9, 0, 0], [0, 22.9, 0], [0, 0, 22.9]], "electronic_permittivity_tensor": [[5.25, 0, 0], [0, 5.25, 0], [0, 0, 5.25]], "born_charges_e": [{"site": "Hg", "mean": 1.99, "tensor": [[1.77, 0, 0], [0, 2.35, 0.05], [0, -0.38, 1.85]]}, {"site": "S", "mean": -1.23, "tensor": [[-1.23, 0.1, 0.22], [0.22, -1.23, 0.1], [0.1, 0.22, -1.23]]}, {"site": "F", "mean": -1.75, "tensor": [[-1.75, 0.09, 0.3], [0.3, -1.75, 0.09], [0.09, 0.3, -1.75]]}], "infrared_active_frequencies_cm-1": [22, 41, 67, 90, 115, 127, 139, 294, 306, 322], "permittivity_that_each_adds": [0.87, 2.05, 6.55, 0.75, 4.44, 0.54, 2.17, 0.09, 0.0, 0.2], "other_optical_frequencies_cm-1": [44, 48, 100, 137, 296, 312], "highest_polar_longitudinal_frequency_cm-1": 331}, "ground_state": {"method": "r²SCAN", "program": "dft", "energy_above_hull_meV_per_atom": 0, "magnetic_order": "none"}, "notes_on_the_results": {"notes": ["Of the 17.7 that the ions add to the mean permittivity, 6.55 comes from the vibration at 67 cm⁻¹ (kinetic energy 77% Hg, 12% F and 11% S), 4.44 from that at 115 cm⁻¹ (79% F and 19% Hg) and 2.17 from that at 139 cm⁻¹ (97% F). The lowest vibration that adds 0.1 or more is at 22 cm⁻¹ (98% Hg), and adds 0.87. The polar vibrations' mean frequency, weighted by what each adds and taken over inverse squares, is 59 cm⁻¹.", "The lowest optical vibration's kinetic energy is 98% Hg, and the highest one's 82% S and 17% Hg."]}, "run_times": {"this_property": ["r²SCAN DFPT Γ-point phonons, permittivity and Born charges with their ground state (14 atoms, 4×4×4 k-mesh, further k-points of its own for the field's response): 51 s on 16 vCPUs (AMD EPYC)."]}}